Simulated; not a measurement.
{"formula": "K3Nb3O6(BO3)2", "space_group": "P31m", "property": "infrared spectrum", "method": {"name": "r²SCAN, from the harmonic vibrations at Γ and the Born charges", "program": "dft", "known_error": "In our tests of r²SCAN on 200 measured infrared and Raman lines of 41 crystals, half of the frequencies were within 1.6% and nine in ten within 7%, soft ones worst, but no intensity was compared with a measurement."}, "notes": ["By symmetry, the optical modes are 11A1 + 19E, seen in both Raman and infrared spectra; and 8A2, seen in neither.", "Only a few kinds of bond are examined in naming a mode's motion, so it may also stretch others.", "The lines are at their harmonic, transverse frequencies. Stability away from Γ wasn't calculated. Intensities are areas, averaged over directions and for a mole of the formula as it's written. A relative one has the largest as 100, and is null where symmetry forbids the line. Brackets give the direction of the field that is absorbed. Only the main shares of the kinetic energy are given.", "The remaining notes are on the crystal's structure and ground state.", "The gap in r²SCAN is typically 20 to 30% too narrow, by our tests."], "caution": "Some of these results are doubtful; see the notes after them.", "structure": {"cell": {"a": 8.802, "c": 3.954}, "sites": [["K", "3c", 0.4039, 0, 0], ["Nb", "3c", 0.7538, 0, 0.4809], ["B", "2b", "1/3", "2/3", 0.5172], ["O", "3c", 0.1796, 0, 0.5126], ["O", "3c", 0.7379, 0, 0.0157], ["O", "6d", 0.1879, 0.6847, 0.5177]], "relaxed_in": "r²SCAN", "starting_structure": "a calculated one from the Materials Project"}, "values": {"infrared_active_lines": 30, "strongest_line_cm-1": 1228, "its_intensity_km_per_mol": 6673, "total_intensity_km_per_mol": 36959, "highest_polar_longitudinal_frequency_cm-1": 1408, "lines": [{"frequency_cm-1": 83, "symmetry": "E (⊥ c)", "relative_intensity": 0, "raman_active": true, "kinetic_energy": "Nb 61%, O 37%"}, {"frequency_cm-1": 88, "symmetry": "A2", "relative_intensity": null, "raman_active": false, "kinetic_energy": "K 82%"}, {"frequency_cm-1": 102, "symmetry": "E (⊥ c)", "relative_intensity": 0, "raman_active": true, "kinetic_energy": "K 89%"}, {"frequency_cm-1": 115, "symmetry": "E (⊥ c)", "relative_intensity": 0, "raman_active": true, "kinetic_energy": "K 96%"}, {"frequency_cm-1": 129, "symmetry": "A1 (∥ c)", "relative_intensity": 1, "raman_active": true, "kinetic_energy": "K 87%"}, {"frequency_cm-1": 134, "symmetry": "A1 (∥ c)", "relative_intensity": 0, "raman_active": true, "kinetic_energy": "K 91%"}, {"frequency_cm-1": 136, "symmetry": "A2", "relative_intensity": null, "raman_active": false, "kinetic_energy": "O 92%", "motion": "turns BO₃ groups"}, {"frequency_cm-1": 137, "symmetry": "E (⊥ c)", "relative_intensity": 13, "raman_active": true, "kinetic_energy": "K 74%, O 19%"}, {"frequency_cm-1": 160, "symmetry": "E (⊥ c)", "relative_intensity": 8, "raman_active": true, "kinetic_energy": "O 57%, Nb 36%"}, {"frequency_cm-1": 173, "symmetry": "A2", "relative_intensity": null, "raman_active": false, "kinetic_energy": "O 54%, Nb 34%"}, {"frequency_cm-1": 190, "symmetry": "E (⊥ c)", "relative_intensity": 0, "raman_active": true, "kinetic_energy": "O 97%", "motion": "turns BO₃ groups"}, {"frequency_cm-1": 198, "symmetry": "A1 (∥ c)", "relative_intensity": 20, "raman_active": true, "kinetic_energy": "O 61%, Nb 28%", "motion": "shifts BO₃ groups"}, {"frequency_cm-1": 199, "symmetry": "A2", "relative_intensity": null, "raman_active": false, "kinetic_energy": "O 75%", "motion": "shifts BO₃ groups"}, {"frequency_cm-1": 200, "symmetry": "E (⊥ c)", "relative_intensity": 0, "raman_active": true, "kinetic_energy": "O 65%, Nb 31%", "motion": "turns BO₃ groups"}, {"frequency_cm-1": 215, "symmetry": "A1 (∥ c)", "relative_intensity": 1, "raman_active": true, "kinetic_energy": "O 89%", "motion": "turns BO₃ groups"}, {"frequency_cm-1": 234, "symmetry": "A1 (∥ c)", "relative_intensity": 6, "raman_active": true, "kinetic_energy": "O 72%, Nb 26%"}, {"frequency_cm-1": 241, "symmetry": "E (⊥ c)", "relative_intensity": 91, "raman_active": true, "kinetic_energy": "O 55%, Nb 38%"}, {"frequency_cm-1": 255, "symmetry": "E (⊥ c)", "relative_intensity": 0, "raman_active": true, "kinetic_energy": "O 96%"}, {"frequency_cm-1": 285, "symmetry": "E (⊥ c)", "relative_intensity": 0, "raman_active": true, "kinetic_energy": "O 95%"}, {"frequency_cm-1": 285, "symmetry": "A2", "relative_intensity": null, "raman_active": false, "kinetic_energy": "O 57%, Nb 37%"}, {"frequency_cm-1": 297, "symmetry": "A1 (∥ c)", "relative_intensity": 20, "raman_active": true, "kinetic_energy": "O 91%"}, {"frequency_cm-1": 302, "symmetry": "E (⊥ c)", "relative_intensity": 0, "raman_active": true, "kinetic_energy": "O 95%"}, {"frequency_cm-1": 323, "symmetry": "E (⊥ c)", "relative_intensity": 16, "raman_active": true, "kinetic_energy": "O 68%, Nb 27%", "motion": "shifts BO₃ groups"}, {"frequency_cm-1": 406, "symmetry": "A1 (∥ c)", "relative_intensity": 0, "raman_active": true, "kinetic_energy": "O 51%, Nb 48%"}, {"frequency_cm-1": 414, "symmetry": "E (⊥ c)", "relative_intensity": 13, "raman_active": true, "kinetic_energy": "O 66%, Nb 28%"}, {"frequency_cm-1": 426, "symmetry": "A1 (∥ c)", "relative_intensity": 1, "raman_active": true, "kinetic_energy": "O 83%, Nb 17%"}, {"frequency_cm-1": 570, "symmetry": "A2", "relative_intensity": null, "raman_active": false, "kinetic_energy": "O 100%", "motion": "stretches Nb–O"}, {"frequency_cm-1": 570, "symmetry": "E (⊥ c)", "relative_intensity": 6, "raman_active": true, "kinetic_energy": "O 96%", "motion": "stretches Nb–O"}, {"frequency_cm-1": 585, "symmetry": "A1 (∥ c)", "relative_intensity": 93, "raman_active": true, "kinetic_energy": "O 94%", "motion": "stretches Nb–O"}, {"frequency_cm-1": 625, "symmetry": "E (⊥ c)", "relative_intensity": 20, "raman_active": true, "kinetic_energy": "O 87%", "motion": "bends BO₃ groups"}, {"frequency_cm-1": 636, "symmetry": "E (⊥ c)", "relative_intensity": 0, "raman_active": true, "kinetic_energy": "O 84%", "motion": "bends BO₃ groups"}, {"frequency_cm-1": 695, "symmetry": "A2", "relative_intensity": null, "raman_active": false, "kinetic_energy": "B 82%, O 18%", "motion": "bends BO₃ groups"}, {"frequency_cm-1": 696, "symmetry": "A1 (∥ c)", "relative_intensity": 0, "raman_active": true, "kinetic_energy": "B 80%, O 20%", "motion": "bends BO₃ groups"}, {"frequency_cm-1": 765, "symmetry": "E (⊥ c)", "relative_intensity": 72, "raman_active": true, "kinetic_energy": "O 86%", "motion": "stretches Nb–O"}, {"frequency_cm-1": 1058, "symmetry": "A2", "relative_intensity": null, "raman_active": false, "kinetic_energy": "O 99%", "motion": "stretches B–O symmetrically"}, {"frequency_cm-1": 1072, "symmetry": "A1 (∥ c)", "relative_intensity": 0, "raman_active": true, "kinetic_energy": "O 99%", "motion": "stretches B–O symmetrically"}, {"frequency_cm-1": 1228, "symmetry": "E (⊥ c)", "relative_intensity": 100, "raman_active": true, "kinetic_energy": "B 74%, O 25%", "motion": "stretches B–O antisymmetrically"}, {"frequency_cm-1": 1325, "symmetry": "E (⊥ c)", "relative_intensity": 66, "raman_active": true, "kinetic_energy": "B 65%, O 34%", "motion": "stretches B–O antisymmetrically"}]}, "ground_state": {"method": "r²SCAN", "program": "dft", "energy_above_hull_meV_per_atom": 0, "magnetic_order": "none"}, "notes_on_the_results": {"notes": ["The second strongest line, at 585 cm⁻¹, is 93% as strong as the strongest, so a small error could make them change places.", "The Born charges, as means over directions and each element's atoms, are 1.21 for K, 7.47 for Nb, 3.09 for B and −2.68 for O. A line's dipole needn't follow from the mean Born charges, since their principal values run from 0.95 to 1.47 for K, from 0.49 to 4.38 for B and from −6.09 to −1.07 for O."]}, "run_times": {"this_property": ["r²SCAN DFPT Γ-point phonons, permittivity and Born charges with their ground state (20 atoms, 63 k-points, further k-points of its own for the field's response): 1.9 min on 16 vCPUs (Intel Xeon)."]}}